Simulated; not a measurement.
{"formula": "AgZnRuF6", "space_group": "P-31c", "property": "magnetic ground state among collinear orders", "method": {"name": "r²SCAN", "program": "dft", "known_error": "On insulators without a U in our tests, it told rightly whether a magnet has a net moment or is an antiferromagnet in 124 of 135, missed measured ordered moments by 0.4 μB on average, and gave an order to 9 of 22 that really have none. Its competing phases and elements may have used one too. Put on one zero, their energies agreed within 0.13 meV per atom in nine of ten, but about one magnetic run in fifty ended in another state."}, "notes": ["The moments are spins alone, and a site's is that within a sphere whose radius is about 0.4 of its atom's shortest bond. That holds only a third to three quarters of a 4d or 5d ion's spin."], "caution": "Some of these results are doubtful; see the notes after them.", "structure": {"cell": {"a": 5.374, "c": 10.236}, "sites": [["Ag", "2b", 0, 0, 0], ["Zn", "2c", "1/3", "2/3", 0.25], ["Ru", "2d", "2/3", "1/3", 0.25], ["F", "12i", 0.0048, 0.3593, 0.6473]], "relaxed_in": "r²SCAN", "starting_structure": "a calculated one from the Alexandria database"}, "values": {"magnetic_order": "antiferromagnetic", "kind_of_order_is_decided_in_this_method": false, "net_moment_μB_per_formula_unit": 0.0, "site_moments_μB": {"Ru": [0.66, -0.66]}}, "ground_state": {"method": "r²SCAN", "program": "dft", "energy_above_hull_meV_per_atom": 54}, "notes_on_the_results": {"notes": ["The magnetic order is undecided, since the states that were compared may fill their orbitals differently. The values are for the one that ends lowest. Spins are parallel out to 5.37 Å, and opposed in all of the Ru–Ru pairs at 5.98 Å and in all at 8.04 Å. The spins form alternating (001) layers, 5.1 Å apart.", "This is the lowest state found from 21 collinear starts. With the full k-points, this state lies 21 meV per Ru below parallel spins.", "Parallel spins weren't found with it split alike, so the difference between the two isn't a coupling of spins alone.", "Without a U, the gap in r²SCAN of a compound with moments on an open d shell can be several times too narrow.", "The ground state leaves out spin–orbit coupling, which is strong on Ru, and can change or remove the moments, and with them the order and any gap."]}}